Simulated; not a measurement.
{"formula": "Sc3Al5", "space_group": "Cmcm", "property": "Bader charges", "method": {"name": "r²SCAN, with Bader's analysis of the density", "program": "our DFT code", "known_error": "In our tests on over 100 crystals, our DFT code's and VASP's mean charges of an element differed by 0.01 e in the median, and by about 0.3 e at most, in perchlorates, where our DFT code's match a calculation with all the electrons."}, "notes": ["Sites are numbered by element in the order of the structure's list, and are given only where an element's atoms differ by 0.05 e or more.", "A Bader charge is not an oxidation state: in a salt it's usually smaller, and in an alloy it also counts how the atoms share the space.", "Our own script averages the atoms' charges, and gives any maximum of the density on a bond between two like atoms of a non-metal or metalloid to those atoms.", "Electrons between the atoms, as in an electride, count as an atom's unless the density has a maximum there."], "structure": {"cell": {"a": 8.936, "b": 7.184, "c": 9.32}, "sites": [["Sc", "4c", 0, 0.1165, 0.25], ["Sc", "8e", 0.2937, 0, 0], ["Al", "4c", 0, 0.5077, 0.25], ["Al", "8f", 0, 0.1932, 0.5499], ["Al", "8g", 0.2156, 0.7866, 0.25]], "relaxed_in": "r²SCAN", "starting_structure": "a calculated one from the Alexandria database"}, "values": {"mean_charges_e": {"Sc": 1.36, "Al": -0.82}, "charges_of_unlike_sites_e": {"Sc1": 1.31, "Sc2": 1.38, "Al1": -0.64, "Al2": -0.8, "Al3": -0.92}, "mean_basin_volumes_Å3": {"Sc": 12.4, "Al": 22.5}}, "ground_state": {"method": "r²SCAN", "program": "our DFT code", "energy_above_hull_meV_per_atom": 53, "magnetic_order": "none"}, "run_times": {"this_property": ["Our DFT code, r²SCAN single point with Bader charges (16 atoms, 294 k-points): 12 s on 16 vCPUs (AMD EPYC)."]}}